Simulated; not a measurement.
{"formula": "Y3Ge7", "space_group": "Cmmm", "property": "surface energy and work function", "of": {"face": "(1 1 0)", "termination": "half a plane of Ge, with Ge at 0.37 Å and Ge at 0.87 Å beneath it as cut"}, "method": {"name": "r²SCAN on a slab", "program": "dft", "known_error": "In our r²SCAN tests, work functions were 0.2 eV too low on average and up to 0.7 (37 faces of 16 crystals), and five elements' mean surface energies within 21% of measurement; compounds' are untested."}, "notes": ["The surface stress is rough: in our test on one face of a metal, it went from 0.8 to 1.9 N/m with the mesh and the thickness.", "The cut leaves half of one plane on each side, and a face that ends in a whole plane can have very different values.", "The cut breaks 19.2 Y–Ge (2.88 to 3.05 Å) and 17.3 Ge–Ge (2.56 to 3.09 Å) bonds per nm², for the two new faces together.", "The slab is bare and stoichiometric. A learned potential (PET-OMat) chose its cut and starting positions, from which r²SCAN relaxed it, with its middle held. A reconstruction may have been missed, and no other thickness was tried."], "structure": {"cell": {"a": 4.017, "b": 24.998, "c": 4.121}, "sites": [["Y", "2a", 0, 0, 0], ["Y", "4i", 0, 0.1819, 0], ["Ge", "2c", 0.5, 0, 0.5], ["Ge", "4i", 0, 0.408, 0], ["Ge", "4j", 0, 0.093, 0.5], ["Ge", "4j", 0, 0.2819, 0.5]], "relaxed_in": "r²SCAN", "starting_structure": "a calculated one from the Open Quantum Materials Database", "slab": {"atoms": 60, "thickness_A": 11.9, "surface_cell": {"a": 8.24, "b": 12.66, "gamma": 90.0}}}, "values": {"surface_energy_J_per_m2": 0.86, "work_function_eV": 4.16, "tensile_surface_stress_averaged_over_directions_N_per_m": 1.8, "outer_atoms_move_out_from_slab_middle_A": {"Ge": 0.07}}, "ground_state": {"method": "r²SCAN", "program": "dft", "energy_above_hull_meV_per_atom": 89, "magnetic_order": "none"}, "notes_on_the_results": {"notes": ["Another cut of this face gives 0.9 J/m², as the mean of its two sides."]}, "run_times": {"this_property": ["The learned potential PET-OMat, first guess at the structure, which DFT may not use (10 atoms): 15 s on 4 vCPUs (Intel Xeon).", "The learned potential PET-OMat, screening and relaxations of candidate slabs, 4 runs (at most 112 atoms): from 35 s (1 face) to 6.3 min (15 faces) on 16 vCPUs, summing to 8.8 min.", "r²SCAN relaxation in a fixed cell, 2 runs (cell with vacuum): 21 s (10 atoms, 81 k-points, 5 steps) and 65 s (20 atoms, 45 k-points, 6 steps) on 4 vCPUs (AMD EPYC 9R45).", "r²SCAN relaxation in a fixed cell, 4 runs (cell with vacuum): from 98 s (30 atoms, 27 k-points, 5 steps) to 2.4 min (60 atoms, 15 k-points, 7 steps) on 16 vCPUs (Intel Xeon), summing to 7.7 min.", "r²SCAN single point (10 atoms, 196 k-points, cell with vacuum): 78 s on 4 vCPUs (Intel Xeon Platinum 8275CL).", "r²SCAN single point, 10 runs: from 35 s (30 atoms, 70 k-points, cell with vacuum) to 2.5 min (60 atoms, 35 k-points, cell with vacuum) on 16 vCPUs, summing to 14 min.", "Together these used 8.3 vCPU-hours.", "These runs were for 6 cuts of its faces together."]}}